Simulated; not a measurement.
{"formula": "Hg2SnS", "space_group": "P2_1/m", "property": "band gap", "method": {"name": "HSE06, without phonons or spin–orbit coupling, but for the values that name the coupling", "program": "dft", "known_error": "In our tests HSE06 closed several narrow gaps, of up to 0.3 eV, and an optical one of 0.75 eV. A zero can also be false where the real crystal has a lower symmetry."}, "notes": ["The calculation keeps the crystal's symmetry, so it could miss a gap that needs orbitals or charges to order, or atoms to pair."], "caution": "The crystal's structure or ground state is in some doubt; see the notes after the results.", "values": {"band_gap_eV": 0.0, "band_gap_with_spin_orbit_eV": 0.0}, "structure": {"cell": {"a": 4.249, "b": 4.044, "c": 12.113, "beta": 101.66}, "sites": [["Hg", "2e", -0.015, 0.25, 0.1025], ["Hg", "2e", 0.4878, 0.25, 0.8529], ["Sn", "2e", 0.8891, 0.25, 0.624], ["S", "2e", 0.704, 0.25, 0.405]], "relaxed_in": "r²SCAN+rVV10", "starting_structure": "a calculated one from the Alexandria database"}, "ground_state": {"method": "r²SCAN+rVV10", "program": "dft", "energy_above_hull_meV_per_atom": 46, "band_gap_eV": 0.0, "band_gap_with_spin_orbit_eV": 0.0, "magnetic_order": "none"}, "notes_on_the_results": {"notes": ["When HSE06 is made self-consistent with spin–orbit coupling, there is still no gap.", "The remaining notes are on the crystal's structure and ground state.", "The crystal's relaxation moved far from the starting structure."]}, "run_times": {"this_property": ["HSE06 single point with band energies (8 atoms, 98 k-points, bands at 7 k-points): 38 s on 16 vCPUs (Intel Xeon).", "r²SCAN+SOC single point with band energies (8 atoms, 140 k-points, with a search for the band edges over many further k-points): 25 s on 16 vCPUs (Intel Xeon).", "HSE06+SOC single point with band energies (8 atoms, 98 k-points, bands at 3 k-points): 4.4 min on 32 vCPUs (Intel Xeon).", "r²SCAN single point (8 atoms, 50 k-points): 8 s on 4 vCPUs (Intel Xeon).", "r²SCAN single point (8 atoms, 432 k-points): 19 s on 16 vCPUs (Intel Xeon).", "r²SCAN single point with band energies (8 atoms, 240 k-points, bands at 333 k-points): 12 s on 16 vCPUs (Intel Xeon).", "Together these used 2.8 vCPU-hours."]}}